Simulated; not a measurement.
{"formula": "B2O3", "space_group": "Cmc2_1", "property": "band gap", "method": {"name": "HSE06, without phonons or spin–orbit coupling, but for the values that name the coupling", "program": "dft"}, "notes": ["HSE06's band edges were sought on its k-mesh, at points where the ground state's bands lie at or near their edges, and where its own levels pointed to a narrower gap. So a place that symmetry doesn't fix is usually taken from those bands, and is only rough.", "Coordinates of k are in the reciprocal axes of the conventional cell.", "The remaining notes are on the crystal's structure and ground state.", "The measured crystal that matches it was made under high pressure, and may be only metastable at normal pressure.", "A real form can lie above another if it is made at high pressure or temperature. DFT can also misrank two forms, as r²SCAN puts rutile above anatase, and hcp Co above bcc."], "caution": "The crystal's structure or ground state is in some doubt; see the notes after the results.", "values": {"band_gap_eV": 10.64, "gap_type": "indirect", "valence_top_at": "near k = (0, 0.2, 0.39)", "conduction_bottom_at": "Γ", "least_direct_gap_eV": 10.89, "least_direct_gap_at": "Γ", "band_gap_with_spin_orbit_eV": 10.64}, "measured": ["Measured on B2O3 (phase not stated): band gap 9.0 eV.", "Measured on B2O3 (amorphous): optical gap 7.2 eV."], "structure": {"cell": {"a": 7.809, "b": 4.617, "c": 4.132}, "sites": [["B", "8b", 0.1651, 0.1591, 0], ["O", "4a", 0, 0.2453, 0.9325], ["O", "8b", 0.2091, 0.1304, 0.3505]], "relaxed_in": "r²SCAN", "starting_structure": "a measured one from the Crystallography Open Database"}, "ground_state": {"method": "r²SCAN", "program": "dft", "energy_above_hull_meV_per_atom": 11, "band_gap_eV": 9.36, "magnetic_order": "none"}, "notes_on_the_results": {"notes": ["Spin–orbit coupling doesn't change the gap in r²SCAN on this structure, and so is taken not to change HSE06's.", "The remaining notes are on the crystal's structure and ground state.", "The crystal lies 11 meV per atom above another structure of this formula, a measured one (COD 1510796) in space group P3_121."], "on_the_method": {"known_error": "In our tests on 19 crystals other than halides to which it gave over 6 eV, HSE06 missed the measured gap, mostly an edge of absorption, by 0.65 eV on average, and was usually too narrow."}}, "run_times": {"this_property": ["HSE06 single point with band energies (10 atoms, 64 k-points, bands at 4 k-points): 6 s on 16 vCPUs (AMD EPYC).", "r²SCAN+SOC single point with band energies (10 atoms, 120 k-points, with a search for the band edges over many further k-points): 14 s on 16 vCPUs (AMD EPYC).", "Together these used 5.3 vCPU-minutes.", "Of these, the runs added for a study of the band edges with spin–orbit coupling (methods run: r²SCAN+SOC) used 3.7 vCPU-minutes.", "A calculation may also rest on runs that weren't added for it."]}}